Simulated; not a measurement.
{"formula": "U4Ru7As6", "space_group": "Im-3m", "property": "orbital make-up of the electronic states", "method": {"name": "r²SCAN, with Löwdin's projections of the states", "program": "our DFT code", "known_error": "In our tests on 61 crystals, our DFT code and VASP agreed within 0.05 eV on a centre and 1 point on a share nine times in ten, but another choice of orbitals often changes a share by 10 to 60% of itself, and typically moves a centre by 0.1 eV, or by 0.3 for an early metal's d and 0.7 for a metal's p."}, "notes": ["Our DFT code projects the states on free atoms' orbitals, made orthogonal by Löwdin's method, and our own script averages over energy, so counts and shares are approximate.", "A shell's centre is the mean energy of the middle 80% of its filled states, over all its element's atoms, and its marks are the means around their 10% and 90% points. Its count includes its share of the bonds, so a formally empty shell has one too.", "Energies are from the Fermi level, and states are counted down to −12 eV, or −17 for U 6d, As 4s and As 4p. A shell may have gaps between its marks, so its centre is a mean and needn't be a level. Weight in a distant band can pull a mark far out, and the centre too.", "In reality the 5f states of U are much changed by spin–orbit coupling and by correlation, which are left out, so their figures are only a rough guide.", "Densities of states are of both spins, and are converged to about 5%, except beside narrow peaks and in dips. Those at the Fermi level are averaged over about 0.1 eV, so beside a steep edge they take in its tail.", "The rest of the states lies in shells that aren't named, such as most elements' outer s, or in no orbital, as between the atoms. Most metals' empty p shells aren't projected on, so their neighbours' counts and shares take in part of that weight.", "The d shell of U is wide enough to take in part of the neighbours' states, so its weight in the filled states and at the Fermi level can be too high.", "The remaining notes are on the crystal's structure and ground state.", "A partly filled 5f shell has several states in r²SCAN, and a calculation can end in one that is up to 0.1 eV per atom above the lowest, with another gap and another ranking of the magnetic orders. In our tests, r²SCAN's volumes for metals with moments on uranium ran from 4% too small to 7% too large.", "DFT can miss strong correlation in the 5f bands of uranium, so the real states at the Fermi level may be quite different.", "r²SCAN can give a metal moments that are too large, or that the real one lacks, and can choose the wrong order."], "caution": "The crystal's structure or ground state is in some doubt; see the notes after the results.", "structure": {"cell": {"a": 8.349}, "sites": [["U", "8c", 0.25, 0.25, 0.25], ["Ru", "2a", 0, 0, 0], ["Ru", "12d", 0.25, 0, 0.5], ["As", "12e", 0.3132, 0, 0]], "relaxed_in": "r²SCAN", "starting_structure": "a measured one from the Crystallography Open Database"}, "values": {"filled_shells": {"U 6d": {"electrons_per_atom": 2.8, "centre_eV": null, "lower_mark_eV": null, "upper_mark_eV": -0.7}, "U 5f": {"electrons_per_atom": 2.9, "centre_eV": -0.92, "lower_mark_eV": -3.2, "upper_mark_eV": -0.2}, "Ru 4d": {"electrons_per_atom": 7.2, "centre_eV": -2.71, "lower_mark_eV": -5.1, "upper_mark_eV": -1.0}, "As 4s": {"electrons_per_atom": 1.4, "centre_eV": -11.97, "lower_mark_eV": -12.8, "upper_mark_eV": -8.4}, "As 4p": {"electrons_per_atom": 3.3, "centre_eV": -4.33, "lower_mark_eV": -6.1, "upper_mark_eV": -1.6}}, "states_at_the_fermi_level_per_eV_per_atom": 0.45, "mean_states_per_eV_per_atom_in_ranges_from_the_fermi_level": {"−1.5 to 0 eV": 0.82, "−0.3 to 0 eV": 1.51, "0 to 0.3 eV": 0.34, "0 to 1.5 eV": 1.04}, "shares_at_the_fermi_level_percent": {"U 5f": 32, "Ru 4d": 31, "U 6d": 21, "As 4p": 9, "As 4s": 2, "the rest": 5}, "states_at_the_fermi_level_per_eV_per_atom_of_its_element": {"U 6d": 0.41, "U 5f": 0.61, "Ru 4d": 0.34, "As 4s": 0.025, "As 4p": 0.12}}, "ground_state": {"method": "r²SCAN", "program": "our DFT code", "energy_above_hull_meV_per_atom": 0, "magnetic_order": "antiferromagnetic"}, "notes_on_the_results": {"notes": ["Part of U 6d lies far down, among the s bands, which pull its lower mark down to −9.5 eV, and can pull its centre too, which comes out at −3.75 eV, so neither is given as a value.", "Within 1.5 eV of the Fermi level the density of states, per eV and atom and averaged over about 0.1 eV, is highest (2.19) at +1.35 eV. Within 1.5 eV of the Fermi level it is lowest (0.23) at −0.90 eV.", "The remaining notes are on the crystal's structure and ground state.", "The ground state's moments on uranium are the spins alone, without the orbital moments that spin–orbit coupling brings. The real moments on uranium, and their order, may be quite different, and in many such metals they vanish.", "Spin–orbit coupling takes the ground state's density of states at the Fermi level from 0.45 to 0.59 per eV per atom."]}, "run_times": {"this_property": ["Our DFT code, r²SCAN single point with density of states (34 atoms, 5×5×5 k-mesh, 8×8×8 k-mesh for the density of states, spin-polarised): 88 s on 16 vCPUs (AMD EPYC)."]}}